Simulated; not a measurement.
{"formula": "BaSr2AlO4F", "space_group": "I4/mcm", "property": "point defect", "of": {"defect": "La on Ba's site"}, "method": {"name": "HSE06 supercell at one k-point, with the atoms held where r²SCAN left them after a search in PBEsol, and corrected for its size", "program": "VASP 6.6.1, with our DFT code for the band gap and the permittivities, and pydefect 0.10.1 for the correction", "known_error": "Twenty donors' levels were 0.13 eV from measured ones on average, but the eight deeper than 0.1 eV were 0.3 off and the worst 1.2."}, "notes": ["Charges from +1 to −3 were calculated, in a supercell of 72 atoms whose images lie 9.8 Å apart. There, at one mean-value k-point, away from Γ, VASP relaxed 20 defect structures with PBEsol, and then, with r²SCAN, the best at each charge that the defect held. A relaxation stops, often at its first step in the second functional, once it is predicted to gain under 4 meV more in the first or 8 meV in the second, and that gain is counted. One that runs out of steps may have up to 50 meV left. The size correction (after Kumagai and Oba) uses a static permittivity of 12.2 to 13.9 by axis.", "Where La has a partly filled d or f shell, its levels are less sure, since its structures and spins are r²SCAN's, and a hybrid too can misplace such a shell.", "Only the nearest neighbours are listed, so longer bonds may be left out.", "The remaining notes are on the crystal's structure and ground state.", "The gap in r²SCAN is typically 20 to 30% too narrow, by our tests."], "caution": "Some of these results are doubtful; see the notes after them.", "structure": {"cell": {"a": 6.901, "c": 11.206}, "sites": [["Ba", "4a", 0, 0, 0.25], ["Sr", "8h", 0.1688, 0.6688, 0], ["Al", "4b", 0, 0.5, 0.25], ["O", "16l", 0.1385, 0.6385, 0.3535], ["F", "4c", 0, 0, 0]], "relaxed_in": "r²SCAN", "starting_structure": "a calculated one from the Materials Cloud three-dimensional crystals database, as copied in the data set Massive Atomic Diversity"}, "values": {"host_band_gap_eV": 6.12, "stable_charges": null, "transition_levels": [{"charges": "+1/0", "above_valence_band_eV": null, "below_conduction_band_eV": null}]}, "ground_state": {"method": "r²SCAN", "program": "our DFT code", "energy_above_hull_meV_per_atom": 0, "magnetic_order": "none"}, "notes_on_the_results": {"notes": ["VASP then ran HSE06 on two of the defect's structures and on the perfect cell, with the atoms held. Those are the states that were stable in r²SCAN or might become so, and the hybrid hasn't tested any other charge. The valence-band top is the perfect cell's highest level, moved by r²SCAN's step from its k-point to the true top, and the gap of 6.1 eV is HSE06's by our DFT code.", "The study in r²SCAN has these doubts. At a charge of 0 the electron settles on La, whose empty 4f levels r²SCAN puts too low, so that charge's energy and levels aren't settled. The hybrid ran only on its structures, so a level beside a charge of 0 isn't settled here either.", "As the Fermi level rises through the gap, the defect's charge seems to go from +1 to 0. (+1/0) isn't settled: at a charge of 0, the study in r²SCAN, with self-interaction taken out, traps its electron, and the hybrid binds it less than that study does, and by under 0.6 eV if at all, on a structure from that study. It isn't known whether the defect can turn negative.", "Counting from the valence-band top, the study from r²SCAN's energies, in the same gap, has (+1/0) at 3.89 eV. That study's energy at a charge of 0 isn't plain r²SCAN's, whose self-interaction tends to spread a carrier. The trapped electron's energy is taken from its orbital, as calculated in the same structure without that carrier. Not all of that study's levels are settled.", "At a charge of +1, it has 8 O at 2.71 to 2.76 Å and 2 F at 2.75 Å, where Ba had 2 F at 2.80 Å and 8 O at 2.91 Å.", "With self-interaction taken out, the study in r²SCAN traps an electron 2.22 eV from the conduction-band bottom, at a charge of 0. Methods can differ by half an eV or more on such a carrier, even on one structure.", "These further numbers aren't settled. A state at a charge of 0 isn't counted, since a carrier is bound less than in r²SCAN with its self-interaction taken out. If it is counted, then by HSE06's own states, at +1 and 0, (+1/0) lies 0.27 eV below the conduction-band bottom.", "No starting structure put a second electron into the first one's distortion, so a state with two may lie lower than any here, which would deepen its level or add one.", "HSE06 often makes so wide a gap too narrow, by a few tenths of an eV or, in the widest, by over 2 eV, so levels may lie further from one edge or both than is given, and one just inside the true gap may be missed."]}, "run_times": {"this_property": ["Our DFT code, r²SCAN single point (18 atoms, 32 k-points): 8 s on 4 vCPUs (AMD EPYC).", "Our DFT code, HSE06 single point with band energies (18 atoms, 3×3×3 k-mesh, bands at 2 k-points): 40 s on 16 vCPUs (AMD EPYC).", "Our DFT code, r²SCAN single point with band energies (18 atoms, 75 k-points, bands at 4 k-points): 9 s on 4 vCPUs (AMD EPYC).", "Our DFT code, r²SCAN DFPT Γ-point phonons, permittivity and Born charges with their ground state (18 atoms, 32 k-points, further k-points of its own for the field's response): 32 s on 16 vCPUs (AMD EPYC).", "pydefect, finite-size charge corrections, 27 runs: 2 to 3 s each on 4 vCPUs, summing to 71 s.", "Its runs, timed or not, include those on the perfect crystal, and the semilocal search for the defect's structures."]}}